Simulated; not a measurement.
{"material": "amorphous PTaO₅ on 4H-SiC", "family": "amorphous insulators on GaN and silicon carbide", "design": {"channel": "4H-SiC", "host": "P", "guest": "Ta", "share": 0.5, "nitrogen": 0}, "what": "one cell of amorphous PTaO₅", "formula": "Ta15O75P15", "method": "Quenched from the melt with the learned potential PET-MAD, which also gave the vibrations, and relaxed with its cell in r²SCAN (our DFT code). The gap with vibrations is from one snapshot, so its difference from the gap at rest is noisy. A gap is at Γ. It passes over one filled level for every 20 anions, and up to as many empty ones that are spread over fewer than ten atoms. The optical permittivity is from r²SCAN in VASP.", "check_against_measurements": {"summary": "Barriers for holes were compared with 18 photoemission values from three groups, mostly of simple oxides on GaN. A change of insulator within one group's values was 0.63 eV off, against 1.03 eV for predicting no change, but among the metal oxides alone it was hardly better than predicting no change. Barriers for electrons failed the same check (1.6 eV off, no better than no change), and oxynitrides, the interface's own dipole and the other properties are unchecked.", "properties": {"barrier for holes": {"bar": "missed, with an error in a change of 0.63 eV, where 0.5 was allowed and predicting no change gives 1.03", "least_change_taken_as_resolved": "0.65 eV"}}, "failed": {"barrier for electrons": "an error in a change of 1.63 eV, against a bar of 0.50 and 1.60 for predicting no change"}}, "known_limit": "Against 12 measured cases on GaN and SiC, ten of this method's conduction edges were within about 0.8 eV, as often high as low. MgO's was about 3 eV too low, and that of an oxide of Al and Ti 1.5 eV too high. So a change in the barrier for electrons between insulators was no better than predicting none.", "caveats": ["By our own rule, a cell is partly crystallised if its cations' strongest Bragg peak is over half a perfect crystal's. Glassy ones have 0.15 to 0.4 of it, and some lie between.", "The hybrid's gaps of these glasses can miss those of real films by about 2 eV either way. Silica's is 9.9 eV against a measured 8.9 (Afanas'ev and Stesmans, 2000), and MgO's barriers on GaN are 2.3 eV for holes and 0.1 for electrons, against a measured 1.2 and 2.8 (Supardan and colleagues, 2019)."], "quench_ps": 14.1, "partly_crystallised": false, "density_g_cm3": 4.337, "optical_permittivity_zz": 2.843, "gap_ev": {"r2scan": 3.865, "hse06": 4.958, "dielectric_dependent_pbe0": 6.576, "dielectric_dependent_pbe0_with_vibrations": 6.259}, "cations": {"P": {"anions_around": 4.0, "median_bond_angstrom": 1.542}, "Ta": {"anions_around": 5.733, "median_bond_angstrom": 1.97}}, "largest_force_left_ev_angstrom": 0.045, "structure_from_learned_potential": {"lattice_angstrom": [[11.931, 0.0, 0.0], [0.0, 11.931, 0.0], [0.0, 0.0, 11.931]], "sites_fractional": [["O", 0.9243, 0.5903, 0.1129], ["P", 0.5599, 0.9692, 0.7452], ["Ta", 0.5972, 0.183, 0.7049], ["O", 0.7256, 0.648, 0.0865], ["P", 0.8941, 0.7946, 0.9088], ["P", 0.7737, 0.3672, 0.7476], ["O", 0.9054, 0.1878, 0.2387], ["O", 0.5322, 0.6353, 0.7062], ["O", 0.3931, 0.8232, 0.6598], ["O", 0.4592, 0.9467, 0.8198], ["O", 0.1415, 0.4807, 0.1586], ["O", 0.6253, 0.1854, 0.0068], ["O", 0.7828, 0.0614, 0.08], ["Ta", 0.5208, 0.4781, 0.6822], ["O", 0.0178, 0.4384, 0.9619], ["O", 0.8783, 0.7937, 0.049], ["P", 0.929, 0.3484, 0.9485], ["Ta", 0.1533, 0.4309, 0.4954], ["P", 0.0273, 0.1446, 0.2213], ["P", 0.8079, 0.2523, 0.5304], ["O", 0.6947, 0.2245, 0.1961], ["O", 0.1033, 0.1524, 0.683], ["O", 0.6884, 0.4581, 0.7275], ["O", 0.9921, 0.8369, 0.3574], ["O", 0.2187, 0.5126, 0.8395], ["P", 0.928, 0.7432, 0.4212], ["Ta", 0.1445, 0.2291, 0.8478], ["O", 0.8336, 0.344, 0.6298], ["O", 0.2932, 0.0414, 0.6662], ["O", 0.3468, 0.4856, 0.0253], ["O", 0.3949, 0.113, 0.2397], ["O", 0.2231, 0.3281, 0.7365], ["O", 0.7239, 0.4548, 0.2227], ["O", 0.7235, 0.2567, 0.7872], ["O", 0.1356, 0.9355, 0.7173], ["Ta", 0.2979, 0.8985, 0.7724], ["O", 0.1615, 0.5014, 0.6385], ["Ta", 0.371, 0.7711, 0.1892], ["Ta", 0.5221, 0.7542, 0.6012], ["O", 0.6695, 0.6694, 0.327], ["O", 0.0173, 0.3491, 0.5071], ["O", 0.3029, 0.4561, 0.4362], ["O", 0.0784, 0.1801, 0.3419], ["Ta", 0.4145, 0.5568, 0.4026], ["Ta", 0.0743, 0.1946, 0.4956], ["O", 0.4551, 0.3093, 0.0214], ["O", 0.0861, 0.1938, 0.1257], ["O", 0.6473, 0.0463, 0.8], ["O", 0.5142, 0.7008, 0.168], ["Ta", 0.1729, 0.7799, 0.9522], ["O", 0.3584, 0.4791, 0.686], ["O", 0.1008, 0.5278, 0.3868], ["O", 0.1055, 0.865, 0.0765], ["O", 0.5157, 0.5022, 0.295], ["O", 0.2503, 0.8634, 0.2669], ["P", 0.501, 0.1969, 0.972], ["O", 0.8519, 0.3335, 0.0458], ["P", 0.8452, 0.6645, 0.0501], ["Ta", 0.028, 0.5614, 0.2476], ["O", 0.1295, 0.0385, 0.5242], ["O", 0.9451, 0.4149, 0.2591], ["O", 0.5209, 0.0535, 0.6474], ["Ta", 0.0996, 0.864, 0.2315], ["O", 0.4904, 0.4514, 0.867], ["O", 0.8144, 0.8612, 0.8464], ["O", 0.5212, 0.3101, 0.6678], ["O", 0.5924, 0.8278, 0.4539], ["O", 0.5165, 0.488, 0.5304], ["O", 0.4356, 0.1003, 0.0291], ["O", 0.4927, 0.1976, 0.8473], ["P", 0.4542, 0.0468, 0.157], ["O", 0.1363, 0.6286, 0.9871], ["Ta", 0.6162, 0.5783, 0.1974], ["O", 0.8604, 0.403, 0.8369], ["O", 0.2016, 0.3228, 0.9596], ["O", 0.0952, 0.7011, 0.2234], ["O", 0.588, 0.0492, 0.1637], ["O", 0.2084, 0.2756, 0.5013], ["O", 0.3417, 0.6511, 0.2946], ["O", 0.4318, 0.9214, 0.145], ["O", 0.8609, 0.6574, 0.918], ["O", 0.9825, 0.2424, 0.8964], ["O", 0.5516, 0.4916, 0.0654], ["Ta", 0.1779, 0.4771, 0.0069], ["P", 0.6862, 0.1252, 0.1151], ["P", 0.6848, 0.7394, 0.4352], ["O", 0.4252, 0.682, 0.4968], ["O", 0.7894, 0.3102, 0.4176], ["O", 0.0189, 0.8012, 0.8859], ["O", 0.2734, 0.9078, 0.9275], ["O", 0.9132, 0.6434, 0.3372], ["O", 0.2294, 0.7564, 0.8002], ["O", 0.9681, 0.7122, 0.5321], ["P", 0.1659, 0.0396, 0.6492], ["P", 0.242, 0.4554, 0.732], ["O", 0.3002, 0.736, 0.0623], ["O", 0.0336, 0.0155, 0.2333], ["P", 0.4619, 0.4429, 0.989], ["O", 0.2166, 0.1077, 0.8756], ["Ta", 0.8179, 0.3298, 0.2465], ["O", 0.6105, 0.866, 0.6908], ["O", 0.905, 0.1699, 0.5277], ["O", 0.8013, 0.7982, 0.4237], ["O", 0.701, 0.1937, 0.5724], ["O", 0.6727, 0.6691, 0.5412]]}, "structure_after_r2scan": {"lattice_angstrom": [[12.229, 0.438, 0.365], [0.438, 12.002, 0.134], [0.365, 0.134, 11.449]], "sites_fractional": [["O", 0.9159, 0.6021, 0.1112], ["P", 0.563, 0.9659, 0.7483], ["Ta", 0.6157, 0.175, 0.7132], ["O", 0.7253, 0.6526, 0.0549], ["P", 0.9137, 0.7964, 0.8863], ["P", 0.7758, 0.3601, 0.7483], ["O", 0.9031, 0.1864, 0.2166], ["O", 0.5296, 0.6297, 0.7125], ["O", 0.399, 0.8381, 0.6662], ["O", 0.4584, 0.9556, 0.8276], ["O", 0.118, 0.4632, 0.1561], ["O", 0.6222, 0.155, 0.0397], ["O", 0.7256, 0.019, 0.1773], ["Ta", 0.5272, 0.4746, 0.6875], ["O", 0.0216, 0.4412, 0.9452], ["O", 0.8697, 0.8001, 0.0289], ["P", 0.9424, 0.3513, 0.9335], ["Ta", 0.1654, 0.4228, 0.485], ["P", 0.0246, 0.1373, 0.2068], ["P", 0.8154, 0.2471, 0.5218], ["O", 0.6843, 0.2302, 0.2201], ["O", 0.1227, 0.1597, 0.6656], ["O", 0.6876, 0.4535, 0.7372], ["O", 0.9766, 0.8308, 0.3745], ["O", 0.2203, 0.5095, 0.8335], ["P", 0.9038, 0.7457, 0.4388], ["Ta", 0.1672, 0.2257, 0.8371], ["O", 0.8305, 0.3388, 0.6212], ["O", 0.3059, 0.0379, 0.6356], ["O", 0.3376, 0.4732, 0.0368], ["O", 0.3228, 0.1109, 0.2566], ["O", 0.2331, 0.329, 0.7196], ["O", 0.7201, 0.4552, 0.1885], ["O", 0.7335, 0.2508, 0.7962], ["O", 0.1493, 0.9495, 0.715], ["Ta", 0.3029, 0.9234, 0.785], ["O", 0.1737, 0.5069, 0.6267], ["Ta", 0.3702, 0.7817, 0.1939], ["Ta", 0.5175, 0.7532, 0.6033], ["O", 0.6753, 0.675, 0.3032], ["O", 0.0395, 0.3442, 0.5381], ["O", 0.3153, 0.459, 0.436], ["O", 0.0705, 0.1935, 0.3166], ["Ta", 0.4223, 0.558, 0.4144], ["Ta", 0.0856, 0.1981, 0.4781], ["O", 0.4759, 0.3132, 0.045], ["O", 0.0838, 0.1614, 0.095], ["O", 0.6502, 0.027, 0.8076], ["O", 0.5138, 0.713, 0.1545], ["Ta", 0.1811, 0.7812, 0.959], ["O", 0.3672, 0.4737, 0.6769], ["O", 0.0976, 0.512, 0.3785], ["O", 0.0885, 0.8614, 0.082], ["O", 0.5264, 0.5171, 0.2927], ["O", 0.2317, 0.858, 0.2716], ["P", 0.5083, 0.1935, 0.9959], ["O", 0.8671, 0.3325, 0.0398], ["P", 0.8447, 0.6724, 0.0314], ["Ta", 0.01, 0.5612, 0.2492], ["O", 0.1419, 0.0396, 0.5046], ["O", 0.9241, 0.4203, 0.2638], ["O", 0.5348, 0.0596, 0.6508], ["Ta", 0.0858, 0.8573, 0.2425], ["O", 0.4791, 0.441, 0.8661], ["O", 0.8493, 0.8684, 0.8101], ["O", 0.544, 0.3063, 0.6728], ["O", 0.5742, 0.8219, 0.4409], ["O", 0.5304, 0.4843, 0.5276], ["O", 0.4251, 0.1143, 0.0534], ["O", 0.5108, 0.1964, 0.866], ["P", 0.418, 0.0623, 0.1899], ["O", 0.1522, 0.6271, 0.9992], ["Ta", 0.6163, 0.5865, 0.1775], ["O", 0.8645, 0.3984, 0.8276], ["O", 0.2127, 0.314, 0.9518], ["O", 0.0801, 0.693, 0.2296], ["O", 0.5308, 0.1025, 0.2326], ["O", 0.2163, 0.2714, 0.4478], ["O", 0.3539, 0.6642, 0.3054], ["O", 0.4304, 0.9353, 0.1746], ["O", 0.8832, 0.6619, 0.8969], ["O", 0.0043, 0.2473, 0.8775], ["O", 0.5375, 0.5065, 0.0557], ["Ta", 0.1765, 0.4719, 0.0046], ["P", 0.6528, 0.1195, 0.1757], ["P", 0.6746, 0.7378, 0.419], ["O", 0.4178, 0.6777, 0.5165], ["O", 0.7864, 0.3071, 0.4096], ["O", 0.0375, 0.795, 0.8794], ["O", 0.2591, 0.9185, 0.9468], ["O", 0.906, 0.6392, 0.361], ["O", 0.2518, 0.7726, 0.8072], ["O", 0.9211, 0.723, 0.5616], ["P", 0.1823, 0.0425, 0.6299], ["P", 0.2502, 0.4563, 0.7193], ["O", 0.3047, 0.7394, 0.0673], ["O", 0.0264, 0.0134, 0.2482], ["P", 0.4565, 0.4411, 0.9963], ["O", 0.2508, 0.1003, 0.8448], ["Ta", 0.8172, 0.3312, 0.2264], ["O", 0.6073, 0.8575, 0.6917], ["O", 0.9213, 0.1741, 0.5108], ["O", 0.7815, 0.8024, 0.4136], ["O", 0.7231, 0.1784, 0.5763], ["O", 0.6661, 0.6627, 0.5272]]}, "run_times": ["r²SCAN and HSE06 on the channel's crystal in our DFT code (8 atoms): 8 s on 16 vCPUs (Intel Xeon).", "melt, quench and vibrations of the glass with PET-MAD, 6 runs (105 atoms): 805 to 1,474 s each on 4 vCPUs (AMD EPYC, Intel Xeon).", "r²SCAN relaxation of the glass in our DFT code, 6 runs (105 atoms): 225 to 546 s each on 16 vCPUs (AMD EPYC, Intel Xeon).", "levels of the glass in our DFT code, once with HSE06 and twice with dielectric-dependent PBE0, 6 runs (105 atoms): 241 to 330 s each on 16 vCPUs (AMD EPYC).", "melt and quench of the insulator on the channel with PET-MAD, 10 runs (278 atoms): 673 to 1,725 s each on 16 vCPUs (AMD EPYC, Intel Xeon).", "r²SCAN relaxation of the stack in our DFT code, 10 runs (374 atoms): 181 to 528 s each on 16 vCPUs (AMD EPYC, Intel Xeon)."]}